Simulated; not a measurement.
{"formula": "Fe4O5", "space_group": "Cmcm", "property": "a first look at the mean thermal expansion and, from orthorhombic up, each axis's", "method": {"name": "quasi-harmonic phonons in a learned potential, starting from the crystal as relaxed in r²SCAN+U (U = 2.5 eV on Fe)", "program": "the learned potential PET-OMat", "settings": {"potential": "PET-OMat"}, "run_in": "PET-OMat", "by_quantity": ["bulk modulus: PET-OMat, Reuss's bound at 300 K, on a structure that the potential relaxed and DFT didn't", "Grüneisen parameter: PET-OMat, quasi-harmonic to first order, on a structure that the potential relaxed and DFT didn't, at 300 K", "heat capacity: PET-OMat, quasi-harmonic to first order, at constant pressure, on a structure that the potential relaxed and DFT didn't, at 300 K", "linear thermal expansion: PET-OMat, quasi-harmonic to first order, on a structure that the potential relaxed and DFT didn't, at 300 K; a mean over directions", "mean linear thermal expansion: PET-OMat, quasi-harmonic to first order, on a structure that the potential relaxed and DFT didn't; a mean over directions"], "in_general": "The potential, not DFT, relaxes the crystal, whose phonons are calculated with it pulled and pushed. Grüneisen's relation gives the expansion, at the volume of 0 K. A potential's phonons can change erratically with strain. Which axis expands most is often wrong. The potential gives the forces and stresses. Our own scripts relax the crystal and take its compliance and force constants by finite differences, phonopy interpolates those, and the scripts sum over the modes.", "caveats": ["This first-order formula was chosen here over the full quasi-harmonic one because it matched measured expansions better, and this crystal may have been among those compared."]}, "caution": "Some of these results are doubtful; see the notes after them.", "structure": {"cell": {"a": 2.885, "b": 9.946, "c": 12.593}, "sites": [["Fe", "4a", 0, 0, 0], ["Fe", "4c", 0, 0.4944, 0.25], ["Fe", "8f", 0, 0.2625, 0.6156], ["O", "4c", 0, 0.8458, 0.25], ["O", "8f", 0, 0.0793, 0.1484], ["O", "8f", 0, 0.3654, 0.0358]], "relaxed_in": "r²SCAN+U (U = 2.5 eV on Fe)", "starting_structure": "a measured one from the Crystallography Open Database"}, "values": {"mean_linear_thermal_expansion_at_300_K_by_a_learned_potential_in_10⁻⁶/K": 8.8, "mean_linear_thermal_expansion_from_300_to_1000_K_by_a_learned_potential_in_10⁻⁶/K": 10.3, "mean_Grüneisen_parameter_at_300_K_by_a_learned_potential": 1.29, "thermal_pressure_coefficient_at_300_K_by_a_learned_potential_in_MPa/K": 4.14, "Reuss_bulk_modulus_at_300_K_by_a_learned_potential_in_GPa": "152.9 (and 164.0 at 0 K without vibrations)", "heat_capacity_at_constant_pressure_at_300_K_by_a_learned_potential_in_J/(K·mol_of_atoms)": 20.6, "thermal_expansion_along_a_at_300_K_by_a_learned_potential_in_10⁻⁶/K": 7.8, "thermal_expansion_along_b_at_300_K_by_a_learned_potential_in_10⁻⁶/K": 10.3, "thermal_expansion_along_c_at_300_K_by_a_learned_potential_in_10⁻⁶/K": 8.2}, "notes_on_the_results": {"notes": ["Thermal expansion, quasi-harmonic to first order, in the learned potential PET-OMat, which learned PBE. The potential itself relaxed the crystal, to 10.49 Å³ per atom, and every value here is for that structure, which DFT didn't relax. The phonons are on a dense mesh, with the crystal pulled and pushed a little. The axes are those of its cell in Cmcm, with a = 2.90, b = 10.17 and c = 12.82 Å. The values along them are very unsure: the length of our pulls alone can part two equivalent directions by 10 × 10⁻⁶/K, as it did when hcp Zr was treated as orthorhombic. It leaves out electrons, spins, defects, melting and other changes of phase, and any anharmonicity beyond the modes' shift with strain. PET-OMat learned the oxides and fluorides of Fe with a Hubbard U. PET-OMat takes no spins as input, and learned mostly from parallel ones.", "At 300 K the mean linear coefficient is 8.8 × 10⁻⁶/K: 7.8 along a, 10.3 along b and 8.2 along c. The mean coefficient is 3.0 at 100 K, 7.0 at 200 K, 9.7 at 400 K, 10.1 at 500 K, 10.5 at 700 K, 10.8 at 1000 K and 10.9 at 1300 K, and averages 10.3 from 300 to 1000 K. The modes and the stiffness are kept as at 0 K, so a real crystal's coefficient usually rises further when hot.", "At 300 K the coefficient is the mean Grüneisen parameter, 1.29, times the heat capacity, 3.20 J/(K cm³), over three times the bulk modulus, 156.7 GPa by Reuss's bound, all at the volume that zero-point motion gives at 0 K. The first two multiply to the thermal pressure coefficient, by which the pressure rises at fixed volume: 4.14 MPa/K.", "The lowest third of the modes, at 159 cm⁻¹ on average and with 90% of their kinetic energy on Fe, have a Grüneisen parameter of 0.91, and add 2.4 × 10⁻⁶/K to the mean coefficient. For the middle third (303 cm⁻¹ on average, 64% on O, which may mix unlike modes) those are 1.59 and 3.7, and for the highest (476 cm⁻¹, 93% on O) 1.46 and 2.7.", "If the cell were held, the thermal pressure would grow by 4.29 along a, 4.39 along b and 3.82 along c, in MPa/K. The compliances that turn that into strain, at the volume of 0 K, are S₁₁ = 3.74, S₂₂ = 4.82, S₃₃ = 5.22, S₁₂ = −1.01, S₁₃ = −0.98 and S₂₃ = −1.70 per TPa.", "Zero-point motion changes the static crystal's volume by +0.78%, and warming to 300 K by a further +0.43%. That takes the bulk modulus from the static crystal's 164.0 GPa to 152.9. The heat capacity at 300 K is 20.4 J/(K·mol of atoms) at constant volume, and 20.6 at constant pressure."], "on_the_method": {"caveats": ["The phonons are on a dense mesh, with the crystal pulled and pushed a little. The axes are those of its cell in Cmcm, with a = 2.90, b = 10.17 and c = 12.82 Å. The values along them are very unsure: the length of our pulls alone can part two equivalent directions by 10 × 10⁻⁶/K, as it did when hcp Zr was treated as orthorhombic. It leaves out electrons, spins, defects, melting and other changes of phase, and any anharmonicity beyond the modes' shift with strain."]}}, "run_times": {"this_calculation": ["The learned potential PET-OMat, relaxation (18 atoms): 15 s on 4 vCPUs (AMD EPYC).", "The learned potential PET-OMat, relaxation, and quasi-harmonic phonons in supercells (18-atom unit cell): 16 min on 4 vCPUs (AMD EPYC).", "Together these used 63 vCPU-minutes."]}}